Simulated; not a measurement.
{"step": "Si–H + H on an anion → bare Si + H₂, in a cell of charge +1", "site": "a dangling bond on Si, backed by two Si and one O", "place": "1.2 Å into the Si from interface 1, Si(001) under SiO₂", "stack": "SiO₂ on Si(001)", "series": ["H that takes the H off one passivated site (at H133, a dangling bond on Si, backed by two Si and one O) in a stack of SiO₂ on Si(001), by that H", "the step X–H + H on an anion → bare X + H₂, in a cell of charge +1 (X is the site's own atom), at the dangling bonds in a stack of SiO₂ on Si(001)"], "model": "The clean cell has 258 atoms and is 12.2 × 12.2 Å in the plane. It repeats 18 Å of Si and 12 Å of amorphous SiO₂, with no vacuum. In the plane the Si has r²SCAN's lattice constant (a = 5.444 Å). The film is one small, fully bonded network of about 2.3 g/cm³, which stands in for the glass. The channel's atoms with one, two and three bonds to O number 2, 6 and 2 at interface 1, and 4, 5 and 2 at interface 2. The cell is one of 48 networks that were annealed by switching bonds under a model of springs, with six H atoms on chosen sorts of site. The learned potential PET-MAD relaxed the lowest, and r²SCAN chose among eight for a low energy, a clean gap, a small field in the channel and a usual density. The cell was aged until 47 anneals and pushes with PET-MAD proposed nothing that r²SCAN put 0.01 eV lower. r²SCAN then relaxed its atoms and its period. A real interface has many local structures, and this is only one.", "method": "Plane-wave PAW DFT in our DFT code, with waves that fade out about a cutoff of 510 eV and end at 561, the one k-point (¼, ¼, ¼) and 0.01 eV of Gaussian smearing. A model of springs sketched routes for this step, with its possible partners and the sides from which they meet. A learned potential followed those, and proposed 4 routes. The meta-GGA r²SCAN took a single point at each one's top, and relaxed the ends of each, with all atoms free in a fixed lattice. It ran a climbing-image nudged elastic band of five inner images on 2 of them, and the one with about the lowest top is given, with a preference for the named bonds and for low ends. The screened hybrid HSE06 then relaxed that route's ends and band again. The values in the double range-separated hybrid HISS are single points on HSE06's structures. A charge's periodic images are removed by this study's own solution of Komsa and Pasquarello's model for layered dielectrics. A band edge is the bulk's in the same functional, lined up by the potential in its layer. Every functional's start, top and end were solved with a search for lower electronic states. This is one step at one site of one model, and another mechanism can be lower. The energies have no vibrations, tunnelling or temperature.", "known_errors": "Against 10 measured activation energies of H₂'s reaction with dangling bonds and of the H's loss, with zero-point terms, HSE06 was 0.35 eV off on average (16% of their size). That missed our marks, but beat predicting no change between like cases. The others' mean misses were: HISS 0.36 eV (17%), r²SCAN 0.39 eV (18%). At the Si and Ge of a channel, its barriers counted from H₂ in the gas were on average 0.33 eV too low (21%), and its energies to free an H atom 0.48 eV too high (18%). Some of the measured barriers count from H₂ dissolved in the oxide, which could move that first error by 0.1 eV (6%) either way. Those are all in Si, SiGe, SiC or SiO₂, and no other material's, passivant's or step's energy was checked. This stack's HSE06 barrier for holes from Si into amorphous SiO₂, as a mean over its interfaces, is 0.74 eV (17%) under the median of 4 laboratories' measurements. This stack's HSE06 barrier for electrons from the valence edge of Si into amorphous SiO₂, as a mean over its interfaces, is 0.49 eV (12%) under the median of 2 laboratories' measurements. In 162 cases drawn at random, a wider search from another seed found a top over 0.1 eV lower in r²SCAN for 11, by up to 1.05 eV (65% of its barrier). In 124 cases, VASP's r²SCAN barrier on the same structures differed by 0.01 eV on average (0.9%). A site alone was relaxed once from the clean stack's structure, with no search for lower forms. ", "notes": ["In r²SCAN another route's start, with the reactants placed otherwise, lies 0.16 eV under this one's, so the barrier from there is that much higher."], "conventions": "The reaction energy is the end's less the start's. Each is this route's own local minimum, with the reactants or the products side by side, and their lowest form can lie well under it. Atoms keep their numbers in the clean stack, but for added ones and the site's own H, which follow those, and z runs across the layers. Each near atom is given in one periodic image, so a bond may cross the cell's edge. An IAO charge is an atom's charge in our DFT code's intrinsic atomic orbitals. This thin cell's gap is wider than the bulk's, so it can hold a carrier on atoms that it would leave in a thick layer.", "bonds_in_HSE06": {"broken": ["Si128–H259", "O256–H260"], "formed": ["H259–H260"]}, "barrier_eV": {"HSE06": 0.9, "HISS": 1.06, "r²SCAN": 0.76}, "reverse_barrier_eV": {"HSE06": 0.57, "HISS": 0.64, "r²SCAN": 0.56}, "reaction_energy_eV": {"HSE06": 0.33, "HISS": 0.42, "r²SCAN": 0.2}, "eV over the neutral dangling bond alone, H₂ in the gas and a hole at the valence edge of Si": {"start": {"HSE06": -0.67, "HISS": -0.91, "r²SCAN": -0.27}, "top": {"HSE06": 0.23, "HISS": 0.15, "r²SCAN": 0.49}, "end": {"HSE06": -0.34, "HISS": -0.49, "r²SCAN": -0.07}}, "agreement_of_the_functionals": {"spread_of_the_barrier": "0.30 eV, or 33% of HSE06's barrier", "all_give_the_reaction_energy_one_sign": true}, "paths": {"HSE06": {"distance_along_it_angstrom": [0.0, 0.92, 2.05, 2.9, 4.35, 5.33, 6.36], "uncorrected_energy_eV": [0.0, 0.07, 0.18, 0.92, 0.4, 0.38, 0.37], "lengths_angstrom": {"Si128–H259": [1.49, 1.49, 1.51, 1.72, 2.29, 2.34, 2.32], "O256–H260": [0.97, 0.97, 0.98, 1.38, 2.58, 3.37, 3.27], "H259–H260": [3.74, 2.95, 1.99, 0.95, 0.76, 0.76, 0.76]}}, "r²SCAN": {"distance_along_it_angstrom": [0.0, 0.92, 1.86, 2.87, 3.77, 4.87, 5.53], "uncorrected_energy_eV": [0.0, 0.07, 0.15, 0.79, 0.37, 0.27, 0.26], "lengths_angstrom": {"Si128–H259": [1.49, 1.49, 1.5, 1.72, 2.18, 2.34, 2.4], "O256–H260": [0.98, 0.97, 0.98, 1.37, 2.17, 2.91, 3.31], "H259–H260": [3.74, 2.96, 2.15, 0.95, 0.76, 0.76, 0.75]}}}, "hydrogen's_vibrations_in_r²SCAN": {"moving_atoms_with_all_others_held": ["H259", "H260"], "harmonic_modes_per_cm": {"start": [504, 645, 739, 1070, 2143, 3452], "top": ["749i", 565, 1045, 1127, 1472, 1642], "end": [24, 166, 247, 316, 411, 4251]}, "zero_point_energy_to_add_eV": {"barrier": {"H": -0.167, "D": -0.118}, "reverse_barrier": {"H": 0.027, "D": 0.019}, "reaction_energy": {"H": -0.195, "D": -0.138}}}, "rates": {"about": "Estimates as (kT/h) exp(−barrier/kT), with any zero-point term above, and with no entropy or tunnelling. They are for atoms that already lie as at that end, so the supply of a reactant isn't in them. A barrier under 0.15 eV has none, nor has a path with no top between its ends, or an end that is held or that lies over a dip. The isotope ratio is from the harmonic partition functions of the modes above. An error of 0.1 eV is a factor of 18 at 125 °C, and of 6 at 400 °C.", "forward at 125 °C": {"log10_per_second": {"HSE06": 3.6, "HISS": 1.6, "r²SCAN": 5.4}, "spread_in_decades": 3.8, "rate_over_that_with_D_for_every_moving_H": 4.8}, "forward at 400 °C": {"log10_per_second": {"HSE06": 7.7, "HISS": 6.5, "r²SCAN": 8.7}, "spread_in_decades": 2.2, "rate_over_that_with_D_for_every_moving_H": 2.7}, "reverse at 125 °C": {"log10_per_second": {"HSE06": 5.4, "HISS": 4.5, "r²SCAN": 5.5}, "spread_in_decades": 1.0, "rate_over_that_with_D_for_every_moving_H": 2.1}, "reverse at 400 °C": {"log10_per_second": {"HSE06": 8.7, "HISS": 8.2, "r²SCAN": 8.8}, "spread_in_decades": 0.6, "rate_over_that_with_D_for_every_moving_H": 2.0}}, "electrons_in_HSE06": {"gap of Si, eV": 1.13, "start": {"iao_charges": {"H259": -0.1, "H260": 0.44, "Si128": 0.69, "O256": -0.74}}, "top": {"iao_charges": {"H259": -0.1, "H260": 0.26, "Si128": 0.78, "O256": -0.82}}, "end": {"iao_charges": {"H259": 0.02, "H260": 0.07, "Si128": 0.84, "O256": -0.91}, "localised orbitals over the valence edge of Si": [{"eV": 0.97, "spin": "both", "filling": 0.0, "largest_shares": {"Si128": 0.28, "H259": 0.06, "Si117": 0.05, "Si107": 0.05}}]}}, "ends_in_HSE06": {"start": [{"atom": "H259", "bonds_angstrom": {"Si128": 1.487}}, {"atom": "H260", "bonds_angstrom": {"O256": 0.974}}, {"atom": "Si128", "bonds_angstrom": {"H259": 1.487, "O181": 1.636, "Si112": 2.334, "Si117": 2.334}, "bond_angles_degrees": [104.1, 107.3, 108.6, 110.0, 112.0, 114.1]}, {"atom": "O256", "bonds_angstrom": {"H260": 0.974, "Si166": 1.714, "Si123": 1.816}, "bond_angles_degrees": [108.0, 116.4, 126.4]}], "end": [{"atom": "H259", "bonds_angstrom": {"H260": 0.757}}, {"atom": "H260", "bonds_angstrom": {"H259": 0.757}}, {"atom": "Si128", "bonds_angstrom": {"O181": 1.598, "Si112": 2.287, "Si117": 2.291}, "bond_angles_degrees": [111.0, 112.3, 126.3]}, {"atom": "O256", "bonds_angstrom": {"Si166": 1.613, "Si123": 1.621}, "bond_angles_degrees": [135.5]}]}, "near_atoms_in_HSE06_angstrom": {"start": {"H260": [1.89, -0.63, 0.96], "H259": [-1.7, -0.33, -0.04], "O256": [1.77, 0.14, 0.38], "Si128": [-1.48, -1.19, -1.23], "Si123": [2.24, -0.36, -1.3], "Si166": [2.03, 1.68, 1.09], "Si112": [0.28, -0.41, -2.56], "O181": [-0.97, -2.66, -0.73], "O247": [1.18, 1.59, 2.44], "O196": [1.44, 2.61, -0.06], "O182": [2.72, -1.79, -0.7], "O213": [-1.17, 0.49, 3.15], "O216": [-2.55, 2.71, 0.43], "O207": [3.62, 1.77, 1.25], "H139": [2.54, -1.53, 2.64], "Si130": [-0.48, -4.16, -1.14], "Si117": [-3.38, -1.52, -2.54], "Si129": [-2.89, 3.16, -1.1], "Si162": [-2.65, 0.04, 3.69], "O199": [-3.03, -1.43, 3.14], "Si113": [4.05, 0.72, -2.37], "Si101": [0.92, -2.24, -3.9], "Si138": [3.89, -1.17, 3.12], "O176": [4.71, -0.56, 1.82], "Si148": [5.05, 0.93, 1.22], "Si107": [-2.77, -3.38, -3.87]}, "top, those over 0.1 Å from the start": {"H260": [0.0, 0.0, 0.0], "H259": [-0.92, -0.19, -0.06], "O256": [1.34, 0.33, 0.08], "Si128": [-1.25, -1.18, -1.44], "Si166": [1.87, 1.61, 1.02], "Si112": [0.43, -0.42, -2.79], "O181": [-0.88, -2.6, -0.77], "O247": [1.09, 1.48, 2.41], "O196": [1.44, 2.9, 0.17], "O213": [-1.28, 0.5, 3.12], "O207": [3.47, 1.51, 1.14], "Si117": [-3.35, -1.44, -2.47], "Si101": [0.99, -2.32, -3.99], "O176": [4.76, -0.66, 1.85], "Si148": [4.97, 0.83, 1.22]}, "end, those over 0.1 Å from the start": {"H260": [-1.48, -0.51, 0.54], "H259": [-1.9, 0.0, 0.16], "O256": [1.66, 0.37, 0.22], "Si128": [-1.43, -1.34, -1.67], "Si123": [2.22, -0.3, -1.15], "Si112": [0.41, -0.36, -2.63], "O181": [-1.02, -2.65, -0.85], "O196": [1.46, 2.94, 0.2], "Si117": [-3.51, -1.52, -2.6]}}, "other_routes_in_r²SCAN": ["Its top lies 0.14 eV over the given one's."], "run_times": ["r²SCAN relaxation in our DFT code (258 atoms): 66 s on 16 vCPUs (AMD EPYC).", "r²SCAN single point with a search for lower states in our DFT code, 5 runs (257 to 259 atoms): 112 to 691 s each on 16 vCPUs (AMD EPYC, Intel Xeon).", "sketches of the reaction's routes from a model of springs: 5 s on 2 vCPUs (AMD EPYC).", "searches for saddles and their ends with a learned potential, and not DFT (259 atoms): 32 s on one shared H100.", "r²SCAN single point in our DFT code, 4 runs (259 atoms): 34 to 94 s each on 16 vCPUs (AMD EPYC, Intel Xeon, Intel Xeon 6975P-C).", "r²SCAN relaxation of a reaction's end in our DFT code, 9 runs (257 to 259 atoms): 86 to 292 s each on 16 vCPUs (AMD EPYC, Intel Xeon, Intel Xeon 6975P-C).", "r²SCAN elastic band in our DFT code, 2 runs (259 atoms): 1,134 to 1,931 s each on 16 vCPUs (Intel Xeon).", "HSE06 relaxation in our DFT code (258 atoms): 20 s on one H100.", "HSE06 single point with a search for lower states in our DFT code, 2 runs (257 to 258 atoms): 34 s each on one H200.", "HSE06 relaxation of a reaction's end in our DFT code, 2 runs (259 atoms): 513 to 532 s each on 16 vCPUs (Intel Xeon, Intel Xeon Platinum 8488C).", "HSE06 elastic band in our DFT code (259 atoms): 3,879 s on 32 vCPUs (Intel Xeon).", "HSE06 single point with a search for lower states in our DFT code, 3 runs (259 atoms): 534 to 714 s each on 32 vCPUs (AMD EPYC, Intel Xeon).", "HSE06 relaxation of a reaction's end in our DFT code (257 atoms): 23 s on one H200.", "HISS single point with a search for lower states in our DFT code, 3 runs (259 atoms): 701 to 1,416 s each on 32 vCPUs (AMD EPYC, Intel Xeon).", "HISS single point with a search for lower states in our DFT code, 2 runs (257 to 258 atoms): 53 to 60 s each on one H200.", "r²SCAN displacements of hydrogen in our DFT code, 3 runs (259 atoms): 435 to 632 s each on 16 vCPUs (Intel Xeon, Intel Xeon 6975P-C)."]}